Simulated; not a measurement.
{"formula": "Ti4AuSnC2", "space_group": "P-6m2", "property": "optical response and colour of a metal", "method": {"name": "r²SCAN", "program": "dft", "known_error": "In our tests on 21 metals, its reflectance near 633 nm missed the measured one by 4 percentage points in the median, but by 19 to 28 in copper, TiN and AuAl₂, and in an earlier test by 38 in VN."}, "notes": ["The spectrum is that of independent particles, without local fields or spin–orbit coupling. The free electrons' damping isn't calculated, but taken as 0.1 eV. The transitions between bands are smeared by 0.1 eV, and their lifetimes, which would smooth peaks and dips, are left out.", "A reflectance is a flat surface's at normal incidence, and the colour is that of its mirror reflection in daylight. They and ε are means over polarisations. The film is free-standing and has that mean ε, and the sunlight is AM1.5G. The sphere is far smaller than the wavelength, and a value for a range is a mean over photon energy. The dip is the lowest clear local minimum from 390 to 750 nm, and its place is only rough.", "The lowest plasmon is taken as the first energy at which ε₁ rises through zero with an ε₂ under 2, or under 5 if that zero is sharp. The strongest peak of energy loss can lie far higher. Over 8 eV ε₁ often grazes zero, so the plasmon can be many eV wide, and another zero could have counted. Its energy hasn't been tested against measurement."], "structure": {"cell": {"a": 3.115, "c": 13.671}, "sites": [["Ti", "2g", 0, 0, 0.3289], ["Ti", "2h", "1/3", "2/3", 0.1624], ["Au", "1a", 0, 0, 0], ["Sn", "1d", "1/3", "2/3", 0.5], ["C", "2i", "2/3", "1/3", 0.246]], "relaxed_in": "r²SCAN", "starting_structure": "a calculated one from the Open Quantum Materials Database"}, "values": {"unscreened_plasma_energy_of_free_electrons_eV": 3.18, "least_unscreened_plasma_energy_over_polarisations_eV": 2.3, "polarisation_of_plasmon_and_onset": "across c", "lowest_plasmon_eV": 15.21, "interband_onset_eV": null, "reflectance_percent": {"450 nm": 46, "550 nm": 50, "633 nm": 50, "650 nm": 49}, "permittivity_at_633_nm": {"ε1": 6.2, "ε2": 20}, "dip_in_reflectance": {"wavelength_nm": 480, "reflectance_percent": 45}, "interband_ε2": {"0.5 eV": 36, "0.75 eV": 44, "1 eV": 54, "1.25 eV": 33, "1.5 eV": 23, "2 eV": 22, "3 eV": 17, "5 eV": 12}, "colour_CIELAB": {"L*": 76, "a*": 1, "b*": 4, "C*": 4}, "sunlight_absorbed_by_an_opaque_piece_percent": 45, "daylight_through_a_10_nm_film_percent": 25, "width_of_hyperbolic_range_eV": 0.0, "absorption_of_a_small_sphere_in_water_um2_per_um3": {"400 to 700 nm": 14, "700 to 1350 nm": 5.4}, "mean_interband_ε2_from_800_to_2500_nm": 39}, "ground_state": {"method": "r²SCAN", "program": "dft", "energy_above_hull_meV_per_atom": 26, "magnetic_order": "none"}, "notes_on_the_results": {"notes": ["The free electrons' plasma energy is 3.18 eV (3.5 across c and 2.3 along c). The plasmon is given for light polarised across c, where the crystal conducts best. That polarisation's ε₁ first rises through zero at 0.57 eV, but with an ε₂ of 41 that is too damped to count as a plasmon. The lowest zero that is sharp, or has little loss, is the plasmon at 15.21 eV.", "Up to 8 eV, the mean ε₂ of the transitions between bands has local peaks of 55 at 0.9 eV, 23 at 2.0 eV and 15 at 4.4 eV. For light polarised across c, the ε₂ of the transitions between bands is already over 1 at 0.3 eV, the lowest energy that is looked at, so no onset is given. A clear window, in which it stays under 1 just above the plasmon, is looked for only where the plasmon lies under 5 eV.", "At 633 nm, depending on the polarisation, it reflects 53% across c and 44% along c, a contrast of 9 points.", "The absorption of a small sphere of it in water has no strong, clear peak between 0.5 and 5 eV, but rises to 44 μm² per μm³ by 5 eV. The sphere's plasmon needs ε₁ near −3.5 and a small ε₂.", "From 4.32 eV to 5.35 eV, ε₁ is negative for one polarisation and positive for another, and that is the widest of several such stretches. But to count as hyperbolic it has to be larger in size than ε₂ in both, and no such range is 0.05 eV wide. Within that stretch it comes nearest at 5.20 eV, where ε is −2.9 + 9.6i across c and 4.2 + 15i along c."]}, "run_times": {"this_property": ["r²SCAN single point with independent-particle optics (8 atoms, 784 k-points, 102 bands, k·p interpolation between the k-points): 82 s on 4 vCPUs (AMD EPYC)."]}}